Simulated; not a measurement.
{"formula": "CsKZnSn", "space_group": "P2_1/m", "property": "Bader charges", "method": {"name": "r²SCAN, with Bader's analysis of the density", "program": "our DFT code", "known_error": "In our tests on over 100 crystals, our DFT code's and VASP's mean charges of an element differed by 0.01 e in the median, and by about 0.3 e at most, in perchlorates, where our DFT code's match a calculation with all the electrons."}, "notes": ["A Bader charge is not an oxidation state: in a salt it's usually smaller, and in an alloy it also counts how the atoms share the space.", "Our own script averages the atoms' charges, and gives any maximum of the density on a bond between two like atoms of a non-metal or metalloid to those atoms.", "The values leave out spin–orbit coupling."], "caution": "The crystal's structure or ground state is in some doubt; see the notes after the results.", "structure": {"cell": {"a": 6.553, "b": 6.469, "c": 7.899, "beta": 110.63}, "sites": [["Cs", "2e", 0.431, 0.25, 0.8286], ["K", "2e", 0.7795, 0.25, 0.5114], ["Zn", "2a", 0, 0, 0], ["Sn", "2e", 0.1754, 0.25, 0.2654]], "relaxed_in": "r²SCAN", "starting_structure": "a calculated one from the Open Quantum Materials Database"}, "values": {"mean_charges_e": {"Cs": 0.67, "K": 0.74, "Zn": -0.22, "Sn": -1.18}, "mean_basin_volumes_Å3": {"Cs": 43.3, "K": 25.6, "Zn": 29.0, "Sn": 58.8}}, "ground_state": {"method": "r²SCAN", "program": "our DFT code", "energy_above_hull_meV_per_atom": 0, "magnetic_order": "none"}, "notes_on_the_results": {"notes": ["The remaining notes are on the crystal's structure and ground state.", "In r²SCAN, a gap as narrow as this crystal's is often half the real one, or less."]}, "run_times": {"this_property": ["Our DFT code, r²SCAN single point with Bader charges (8 atoms, 120 k-points): 23 s on 4 vCPUs (Intel Xeon)."]}}